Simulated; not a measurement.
{"formula": "ScV2B6", "space_group": "P6/mmm", "property": "magnetic moments under pressure", "method": {"name": "r²SCAN, from cells of slightly less and more volume with the shape and atoms relaxed, at 0 K", "program": "dft", "known_error": "In our tests of r²SCAN on three strongly magnetic metals, the net moment's fall with pressure was within 12% of the measured one in two of them, but three times too small in YFe₂, and in 29 crystals whose d ln m/d ln V was 1 or more, another meta-GGA found no magnetic order in half, and typically differed by a factor of two in the rest."}, "caution": "The crystal's structure or ground state is in some doubt; see the notes after the results.", "values": {"log_moment_slope_with_log_volume": 6.66, "hydrostatic_bulk_modulus_GPa": 211}, "structure": {"cell": {"a": 5.232, "c": 3.224}, "sites": [["Sc", "1a", 0, 0, 0], ["V", "2c", "1/3", "2/3", 0], ["B", "6k", 0.3376, 0, 0.5]], "relaxed_in": "r²SCAN", "starting_structure": "a calculated one from the Alexandria database"}, "ground_state": {"method": "r²SCAN", "program": "dft", "energy_above_hull_meV_per_atom": 25, "magnetic_order": "antiferromagnetic"}, "notes_on_the_results": {"notes": ["With 2% less and more volume (steps of 0.02 in ln V), and the shape and atoms relaxed, in the same magnetic order, the pressure changes by +4.29 and −4.17 GPa, which is a bulk modulus of 211 GPa. Each 1% of volume changes a by 0.23% and c by 0.53%.", "The integral of the spin density's size, which is 0.23 μB per atom, changes by −15.48% when squeezed and by +11.15% when stretched, so d ln m/d ln V is 6.66.", "The remaining notes are on the crystal's structure and ground state.", "Only some starts reach its moments, and DFT often gives such a metal moments that the real one lacks, so this one's may not be real."]}, "run_times": {"this_property": ["r²SCAN relaxation in a fixed cell, 7 runs (18 atoms, 800 k-points, spin-polarised): from 12 s (2 steps) to 2.0 min (3 steps) on 16 vCPUs, summing to 4.0 min."]}}